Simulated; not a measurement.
{"property": "adsorption energy", "adsorbate": "BMe3", "adsorbate_name": "trimethylborane", "adsorbate_formula": "C3H9B", "surface": "bare Ir(111)", "series": ["Adsorption of compounds of B on bare Ir(111), changing the ligands", "Adsorption of the compounds MMe3 on bare Ir(111), changing the central atom M", "Adsorption of BMe3 on the close-packed faces of bare metals, changing the metal"], "definition": "The energy of the slab with one adsorbate, less those of the relaxed clean slab and the free adsorbate, so that a negative one means binding. It has no zero-point, thermal or spin–orbit term.", "method": "Plane-wave PAW DFT, with a dipole correction and Gaussian smearing of 0.2 eV, extrapolated to none. r²SCAN+rVV10 relaxed the slabs at a cutoff of 570 eV with a shifted 2×2 mesh, and their energies are single points with a shifted 3×3 mesh. rev-vdW-DF2 and vdW-DF2 each relaxed the lowest structure and its references again, with no search of its own (so a looser form may be lower in it) and with the slab scaled to its own lattice, at 510 eV (570 for vdW-DF2). The free adsorbate is in a box, at Γ with 0.01 eV of smearing, relaxed from a conformer that the learned potential OrbMol chose. The DFT code's cutoffs are the middle of a smooth edge, and its single points have its search for lower electronic states. The slab's runs have no spin.", "slab": "The slab was cut from the bulk crystal, with 4 atomic layers. The lowest 2 are held at the bulk's places. Its cell has 64 Ir, and one adsorbate on one side, which is 0.98 per nm².", "search": "The learned potential PET-MAD with D3 and another learned potential proposed poses from 240 starts and 48 further moves. DFT took a few steps in 12 trials, and went on to relax 6. The search was for the whole molecule, and didn't look for its reactions, whose products may lie much lower. Starts were put in contact, so a barrier may lie between the gas and a structure here.", "known_errors": "Against 16 measured energies of NH₃ and small organic molecules on Cu, Ag, Au and Pt, r²SCAN+rVV10 failed our check. It missed them by 0.22 eV on average (31% of their mean), always binding too strongly, and changes between like cases by 0.22 eV (42%). The other methods' errors in the energies were 11% in rev-vdW-DF2, 34% in vdW-DF2 and 55% in RPBE (4 cases). None of those adsorbates had B. Against the RPA on its own structures, on Cu, Ru, Mo and TiN, r²SCAN+rVV10 bound molecules more strongly by 0.42 eV on average (44%, in 38 cases), and atoms and radicals by 0.45 eV (12%, in 17). rev-vdW-DF2 did so by 21% and 13%. In 70 random cases, two searches that were at least as thorough as this one differed by over 0.05 eV in five (by up to 1.2 eV, or about 50%), and in a sixth only one of them found a minimum with the molecule whole. So a lower structure is missed in a few per cent or more. In 25 cases, 1.3 to 2 times the area moved the energy by 0.02 eV on average (1%), and 0.19 at most. On ten metallic faces two more held layers moved CO's and O's energies by 0.06 eV on average (2%), and by 0.13 at most. ", "lower_product_from_another_start": {"about": "So in r²SCAN+rVV10 the whole adsorbate is at best metastable. The barrier to this wasn't calculated and may be high, and other products may lie lower.", "binding": "It is split into C2H6B (bonded to the surface's Ir) and CH3 (bonded to the surface's Ir). Within the adsorbate 1 B–C bond opened."}, "log10_of_the_desorption_rate_per_s": {"about": "Only an estimate, which takes the binding energy for the barrier. Its prefactor of 1e16 per second is assumed, and could be off by two or three powers of ten. Each 0.1 eV of error in the energy is about another, and r²SCAN+rVV10 mostly binds too strongly, so the true rate is probably higher, and may lie outside the range. A reaction may come first.", "150 °C": {"r²SCAN+rVV10": 9, "range_over_the_functionals": [9, 12]}, "300 °C": {"r²SCAN+rVV10": 11, "range_over_the_functionals": [11, 13]}}, "in_r²SCAN+rVV10": {"geometry": {"about": "A bond here is a distance within 0.4 Å of the sum of two covalent radii, or 0.3 Å with H.", "binding": "3 of its H are each bonded to 1 Ir of the surface; 3 of its C are each bonded to 1 Ir of the surface; its B is bonded to 3 Ir of the surface.", "bonds_to_the_surface": {"adsorbate H (which had bonds to 1 C) to surface Ir": {"ang": [1.85, 1.85, 1.85], "bond_index_ICOBI": [0.12, 0.11, 0.11]}, "adsorbate C (which had bonds to 1 B and 3 H) to surface Ir": {"ang": [2.36, 2.37, 2.37], "bond_index_ICOBI": [0.19, 0.18, 0.18]}, "adsorbate B (which had bonds to 3 C) to surface Ir": {"ang": [2.55, 2.57, 2.57], "bond_index_ICOBI": [0.2, 0.19, 0.19]}}, "height_of_its_lowest_B_over_the_outermost_Ir_ang": 2.08, "its_most_changed_bonds_free_and_adsorbed_ang": {"C–H": [[1.093, 1.169], [1.094, 1.169], [1.099, 1.172], [1.098, 1.09]], "B–C": [[1.567, 1.609], [1.567, 1.608], [1.568, 1.609]]}, "angles_free_and_adsorbed_deg": {"at its bonded B": [[119.6, 120.1, 120.3], [114.7, 114.8, 114.9]]}, "largest_move_in_the_slab_but_for_H_ang": {"Ir": 0.11}, "shortest_distance_to_its_periodic_images_ang": 6.54}, "parts_of_the_energy_eV": {"straining_the_slab": 0.28, "straining_the_adsorbate": 1.39, "joining_the_two_in_those_shapes": -2.27}, "rVV10's_term_within_the_whole_eV": -0.64, "bader_charges_e": {"net_on_the_adsorbate's_atoms": 0.02, "at_its_closest_bonds_before_and_after": {"adsorbate H (which had bonds to 1 C)": [0.0, 0.03], "adsorbate C (which had bonds to 1 B and 3 H)": [-0.67, -0.71], "adsorbate B (which had bonds to 3 C)": [2.08, 1.85], "surface Ir": [-0.07, 0.01]}}, "dipole_of_the_free_adsorbate_debye": 0.04, "work_function_clean_and_covered_eV": [5.63, 4.49], "d_band_centre_of_the_clean_site_from_the_fermi_level_eV": {"Ir": -2.32}, "other_relaxed_structures": [{"binding": "No atom of it is within bonding distance of the surface, and it has no ordinary hydrogen bond.", "energy_from_the_same_zero_eV": -0.57}, {"binding": "3 of its H are each bonded to 1 Ir of the surface; 3 of its C are each bonded to 1 Ir of the surface; its B is bonded to 3 Ir of the surface.", "closest_bonds": ["adsorbate H (which had bonds to 1 C) to surface Ir, 1.86 Å", "adsorbate H (which had bonds to 1 C) to surface Ir, 1.86 Å"], "energy_from_the_same_zero_eV": -0.55}], "structure": {"about": "In Å, from the slab's nearest atom, with z along the outward normal.", "cell_ang": [[10.844, 0.0, 0.0], [-5.422, 9.391, 0.0], [0.0, 0.0, 28.0]], "adsorbate": ["B 1.38 -0.80 1.99", "C 2.72 0.01 2.36", "H 2.50 0.95 2.86", "H 3.55 0.40 1.63", "H 3.39 -0.62 2.96", "C 1.40 -2.36 2.36", "H 2.30 -2.62 2.91", "H 0.50 -2.64 2.91", "H 1.41 -3.27 1.63", "C 0.02 -0.03 2.36", "H -0.68 -0.69 2.89", "H -0.76 0.45 1.62", "H 0.22 0.88 2.93"], "nearest_atoms_of_the_slab": ["Ir 0.00 0.00 0.00", "Ir 1.39 -2.41 -0.01", "Ir 2.78 0.00 -0.01", "Ir 5.49 -0.03 -0.12", "Ir -1.33 2.36 -0.12", "Ir 2.77 -4.74 -0.12", "Ir -2.71 -0.03 -0.12", "Ir 0.01 -4.74 -0.12", "Ir 4.11 2.36 -0.12", "Ir 4.15 -2.40 -0.11", "Ir 1.39 2.38 -0.11", "Ir -1.36 -2.39 -0.11"]}}, "as_the_other_functionals_relaxed_it": {"rev-vdW-DF2": {"lattice_longer_by_percent": 0.6, "bond_from_its_H_to_Ir_ang": 1.87}, "vdW-DF2": {"lattice_longer_by_percent": 4.0, "binding": "No atom of it is within bonding distance of the surface, and it has no ordinary hydrogen bond.", "distance_from_its_H_to_Ir_ang": 2.93}}, "orbital_levels_from_the_vacuum_eV": {"about": "An empty level within 1.2 eV of the vacuum is left out.", "r²SCAN+rVV10": {"free_adsorbate": {"highest_filled": -7.38}}}, "runs_below": "They are those on the slab with its adsorbate, and any that ran out of memory. The references' had like inputs, and are left out with their warnings. The first steps were stopped after six on purpose, which the DFT code can call a failure.", "run_times": ["relaxations with a learned potential, and not DFT (77 atoms): 24 s on one shared H100.", "search for poses with the learned potential PET-MAD-S 1.6.0 and D3 (77 atoms): 1,006 s on 16 vCPUs (AMD EPYC).", "r²SCAN+rVV10 first steps from several poses in the DFT code, 4 runs (77 atoms): 352 to 1,856 s each on 8 vCPUs (AMD EPYC, Intel Xeon).", "r²SCAN+rVV10 relaxation, 6 runs (77 atoms): 103 to 1,059 s each on 8 vCPUs (AMD EPYC, Intel Xeon).", "r²SCAN+rVV10 single point, 5 runs (77 atoms): 354 to 672 s each on 8 vCPUs (AMD EPYC).", "rev-vdW-DF2 relaxation, 2 runs (77 atoms): 122 to 152 s each on 8 vCPUs (AMD EPYC).", "rev-vdW-DF2 single point, 2 runs (77 atoms): 161 s each on 8 vCPUs (AMD EPYC, Intel Xeon).", "vdW-DF2 relaxation, 2 runs (77 atoms): 836 to 2,360 s each on 8 vCPUs (AMD EPYC, Intel Xeon).", "vdW-DF2 single point, 2 runs (77 atoms): 250 to 284 s each on 8 vCPUs (Intel Xeon)."]}